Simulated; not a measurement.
{"formula": "Mg2GaSbO6", "space_group": "R3", "property": "relaxed structure and formation energy", "method": {"name": "r²SCAN", "program": "dft", "known_error": "On oxides and halides in our tests, it missed measured formation enthalpies by 0.07 eV per atom and volumes by 1% on average. Its competing phases and elements may have used any of our builds. Put on one zero, their energies agreed within 0.13 meV per atom in nine of ten, but about one magnetic run in fifty ended in another state."}, "notes": ["A learned potential took the relaxation's first steps, and DFT finished it. No distortion of lower symmetry was looked for, except any that an order of spins or orbitals brings, so the crystal may be unstable against one.", "The values with spin–orbit coupling rest on a further run, with no atom moved. All the others leave it out.", "The hull is built from a list of measured and predicted phases of these elements, in the same method. Most of those were relaxed by a learned potential and then loosely by DFT, which in a few left the potential's cell as it was.", "A label such as Mg1 counts that element's sites, in the structure's order.", "Our list of phases has no other structure of this formula, so none was compared.", "The gap in r²SCAN is typically 20 to 30% too narrow, by our tests."], "structure": {"cell": {"a": 5.124, "c": 13.675}, "sites": [["Mg", "3a", 0, 0, 0], ["Mg", "3a", 0, 0, 0.497], ["Ga", "3a", 0, 0, 0.2114], ["Sb", "3a", 0, 0, 0.7055], ["O", "9b", 0.0425, 0.6858, 0.2749], ["O", "9b", 0.0426, 0.3545, 0.7745]], "relaxed_in": "r²SCAN", "before_relaxation": {"source": "a calculated one, made by putting other elements into a structure from the Materials Project or the Crystallography Open Database and relaxing it with the learned potential PET-OMat", "space_group": "R3", "cell": {"a": 5.187, "c": 13.899}, "sites": [["Mg", "3a", 0, 0, 0], ["Mg", "3a", 0, 0, 0.4963], ["Ga", "3a", 0, 0, 0.2117], ["Sb", "3a", 0, 0, 0.7047], ["O", "9b", 0.0414, 0.683, 0.2737], ["O", "9b", 0.0417, 0.3549, 0.7732]]}}, "values": {"formation_energy_eV_per_atom": -2.29, "energy_above_hull_meV_per_atom": 28, "cohesive_energy_eV_per_atom": 4.87, "band_gap_eV": 3.44, "gap_is_direct": false, "least_direct_gap_eV": 3.6, "density_g_per_cm3": 5.38, "volume_Å3_per_atom": 10.37, "magnetic_order": "none", "formation_energy_with_spin_orbit_eV_per_atom": -2.285, "band_gap_with_spin_orbit_eV": 3.44, "least_direct_gap_with_spin_orbit_eV": 3.59, "dimensions_of_bonding": 3, "is_polar": true, "nearest_neighbours_Å": {"Ga–O": 1.94, "Sb–O": 1.96, "Mg–O": 2.02}, "neighbours": {"Mg1": "6 O (3 at 2.03 and 3 at 2.14 Å) [MgO₆ octahedron, angles 78 to 106°]", "Mg2": "6 O (3 at 2.02 and 3 at 2.17 Å) [MgO₆ octahedron, angles 76 to 107°]", "Ga": "6 O (3 at 1.94 and 3 at 2.10 Å) [GaO₆ octahedron, angles 79 to 101°]", "Sb": "6 O (3 at 1.96 and 3 at 2.04 Å) [SbO₆ octahedron, angles 82 to 99°]", "O1": "1 Ga at 1.94 Å, 2 Mg at 2.03 and 2.17 Å and 1 Sb at 2.04 Å", "O2": "1 Sb at 1.96 Å, 2 Mg at 2.02 and 2.14 Å and 1 Ga at 2.10 Å"}, "shortest_distances_of_other_pairs_Å": {"Mg–Sb": 2.85, "Mg–Ga": 2.89, "Ga–Sb": 3.69, "Mg–Mg": 3.71}, "lowest_mixture_of_other_formulas": [{"formula": "Mg4Sb2O9", "space_group": "P-3c1", "share_of_atoms": 0.5, "formation_energy_eV_per_atom": -2.375, "structure_is_from": "Alexandria"}, {"formula": "MgGa2O4", "space_group": "P4_122", "share_of_atoms": 0.35, "formation_energy_eV_per_atom": -2.393, "structure_is_from": "OQMD"}, {"formula": "MgSb2O6", "space_group": "P4_2/mnm", "share_of_atoms": 0.15, "formation_energy_eV_per_atom": -1.954, "structure_is_from": "the Materials Project"}], "energy_above_that_mixture_meV_per_atom": 28}, "notes_on_the_results": {"notes": ["Through its 6 O, Mg1 shares a face with 1 Ga, edges with 3 Sb, and corners with 6 Mg (Mg–O–Mg 126 to 127°) and 3 Ga. Through its 6 O, Mg2 shares a face with 1 Sb, edges with 3 Ga, and corners with 6 Mg (Mg–O–Mg 126 to 127°) and 3 Sb. Through its 6 O, Ga shares a face with 1 Mg, edges with 3 Mg, and corners with 3 Mg and 6 Sb. Through its 6 O, Sb shares a face with 1 Mg, edges with 3 Mg, and corners with 3 Mg and 6 Ga.", "The formation energy is relative to hcp Mg, α-Ga, rhombohedral Sb and O₂ molecules.", "No moments survive from a start with parallel spins.", "The band gap is indirect, from a point near k = (0.15, 0.15, 0) to Γ. The least direct gap lies at Γ. Here k is in the reciprocal axes of the conventional cell."]}, "run_times": {"relaxation_and_ground_state": ["r²SCAN single point, 3 runs (10 atoms): from 6 s (4×4×4 k-mesh) to 23 s (432 k-points) on 4 vCPUs (Intel Xeon), summing to 38 s.", "r²SCAN relaxation (10 atoms, 98 k-points, 6 steps): 13 s on 4 vCPUs (Intel Xeon Platinum 8488C).", "r²SCAN single point with band energies, 3 runs (10 atoms, 98 k-points): from 5 s (bands at 15 k-points) to 20 s (bands at 18 k-points) on 4 vCPUs, summing to 39 s.", "r²SCAN+SOC single point with band energies (10 atoms, 4×4×4 k-mesh, bands at 10 k-points): 15 s on 4 vCPUs (AMD EPYC).", "Together these used 7.0 vCPU-minutes."]}}